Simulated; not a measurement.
{"formula": "RhSiTe3", "space_group": "R-3", "property": "one free layer's structure and bands, and the energy to peel it off the crystal", "method": {"name": "r²SCAN+rVV10, with HSE06 for the gap that is marked so", "program": "dft", "known_error": "In our tests its exfoliation energies lay within the wide scatter of measurements for three crystals and 35% under the one measurement for a fourth, the gaps of 11 monolayers were on average a fifth narrower than tunnelling spectra give on a substrate (which itself narrows them), and the ionisation energies of three dichalcogenides were within 0.15 eV of the usual values on a substrate, so that with the narrow gaps their affinities came out 0.4 to 0.6 eV too large, while wide-gap BN's ionisation energy was 1.5 eV too small. Those tests were all without HSE06."}, "notes": ["The layer's other figures leave out spin–orbit coupling.", "The shortest contact between the crystal's layers is Te–Te.", "The layer was relaxed with about 14 Å of vacuum between its images, keeping its symmetry, and wasn't tested for distortions or unstable vibrations. Its cell is converged to about 0.3% by its stress, with any steps made between relaxations in fixed cells.", "The space group and the ground state are the bulk crystal's, as are the sizes of the errors in the later notes, though their warnings about the method hold for the layer too.", "The remaining notes are on the crystal's structure and ground state.", "Without spin–orbit coupling, a narrow gap in r²SCAN+rVV10 of a compound of Sb, Te, Hg or Tl can be too wide as well as too narrow.", "With spin–orbit coupling a gap in r²SCAN+rVV10 is usually too narrow, so it needn't be nearer the real one than the gap without."], "caution": "Some of these results are doubtful; see the notes after them.", "values": {"exfoliation_energy_meV_per_Å2": 19.4, "exfoliation_energy_meV_per_atom": 77, "layer_band_gap_eV": 0.9, "layer_gap_is_direct": false, "layer_least_direct_gap_eV": 1.32, "layer_valence_top_at": "Γ", "layer_conduction_bottom_at": "a point 0.6 of the way from Γ to K", "layer_band_gap_hse06_eV": 1.24, "layer_band_gap_with_spin_orbit_eV": 0.65, "layer_ionisation_energy_eV": 5.14, "layer_electron_affinity_eV": 4.24, "layer_magnetic_order": "none", "layer_thickness_between_outermost_nuclei_Å": 3.25, "layer_strain_when_freed_percent": -0.4, "layer_spacing_in_the_crystal_Å": 6.7, "shortest_contact_between_layers_Å": 4.08}, "structure": {"free_layer": {"layer_group_in_its_standard_setting": "p-31m", "cell": {"a": 6.725, "b": 6.725, "gamma": 120.0}, "columns": ["element", "x", "y", "height_Å"], "atoms": [["Rh", 0.3333, 0.6667, 0.0], ["Rh", 0.6667, 0.3333, 0.0], ["Si", 0.0, 0.0, -1.133], ["Si", 0.0, 0.0, 1.133], ["Te", 0.0, 0.3706, -1.627], ["Te", 0.3706, 0.0, -1.627], ["Te", 0.6294, 0.6294, -1.627], ["Te", 0.0, 0.6294, 1.627], ["Te", 0.3706, 0.3706, 1.627], ["Te", 0.6294, 0.0, 1.627]], "relaxed_in": "r²SCAN+rVV10"}, "bulk_crystal": {"cell": {"a": 6.754, "c": 20.093}, "sites": [["Rh", "6c", 0, 0, 0.1654], ["Si", "6c", 0, 0, 0.4435], ["Te", "18f", 0.0039, 0.3718, 0.4196]], "relaxed_in": "r²SCAN+rVV10", "starting_structure": "a calculated one from the Alexandria database"}}, "ground_state": {"method": "r²SCAN+rVV10", "program": "dft", "energy_above_hull_meV_per_atom": 31, "magnetic_order": "none"}, "notes_on_the_results": {"notes": ["Where the edges lie is less sure than the gap, since other valleys may come close.", "In HSE06, by the DFT code, at the same positions and without spin–orbit coupling, the layer's gap is 1.24 eV, indirect by 0.49 eV. The crystal's gap in HSE06 is 0.83 eV.", "In the DFT code's r²SCAN+rVV10, the layer's gap is 0.65 eV with spin–orbit coupling and 0.90 eV without."]}, "run_times": {"this_property": ["r²SCAN+rVV10 single point, 7 runs (10 atoms): from 11 s (25 k-points, cell with vacuum) to 27 s (150 k-points) on 4 vCPUs (AMD EPYC), summing to 2.1 min.", "r²SCAN+rVV10 single point, 3 runs (10 atoms, 150 k-points): 10 to 12 s each on 16 vCPUs (AMD EPYC), summing to 33 s.", "r²SCAN+rVV10 relaxation in a fixed cell, 3 runs (10 atoms, 25 k-points, cell with vacuum, 5 steps): 10 to 12 s each on 16 vCPUs (AMD EPYC), summing to 32 s.", "r²SCAN+rVV10 single point with band energies, 6 runs (10 atoms, 25 k-points, cell with vacuum): from 9 s (bands at 36 k-points) to 20 s (bands at 65 k-points) on 16 vCPUs (AMD EPYC), summing to 87 s.", "HSE06 single point with band energies (10 atoms, 32 k-points, bands at 2 k-points, cell with vacuum): 29 s on 32 vCPUs (AMD EPYC).", "HSE06 single point with band energies (10 atoms, 4×4×4 k-mesh, bands at 4 k-points): 33 s on 16 vCPUs (AMD EPYC).", "HSE06 single point (10 atoms, 32 k-points, cell with vacuum): 62 s on 32 vCPUs (AMD EPYC).", "HSE06 single point (10 atoms, 4×4×4 k-mesh): 57 s on 16 vCPUs (AMD EPYC).", "r²SCAN+rVV10+SOC single point with band energies, 2 runs (10 atoms, 32 k-points, cell with vacuum): 31 s (with a search for the band edges over many further k-points) and 33 s (bands at 9 k-points) on 16 vCPUs (AMD EPYC).", "Together these used 2.3 vCPU-hours."]}}